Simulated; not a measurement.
{"formula": "GdB2", "space_group": "P6/mmm", "property": "relaxed structure and formation energy", "method": {"name": "r²SCAN", "program": "dft", "known_error": "On alloys and other crystals with few anions or none in our tests, it missed measured formation enthalpies by 0.05 eV per atom and volumes by 1.5% on average. Its competing phases and elements may have used one too. Put on one zero, their energies agreed within 0.13 meV per atom in nine of ten, but about one magnetic run in fifty ended in another state."}, "notes": ["A learned potential took the relaxation's first steps, and DFT finished it. No distortion of lower symmetry was looked for, except any that an order of spins or orbitals brings, so the crystal may be unstable against one.", "The hull is built from a list of measured and predicted phases of these elements, in the same method. Most of those were relaxed by a learned potential and then loosely by DFT, which in a few left the potential's cell as it was.", "The states at the Fermi level are averaged over about 0.1 eV.", "The measured crystal that matches it was made under high pressure, and may be only metastable at normal pressure.", "The formation energy is relative to ferromagnetic hcp Gd and α-rhombohedral B.", "Our list of phases has no other structure of this formula, so none was compared.", "r²SCAN can choose the wrong magnetic order in a metal."], "structure": {"cell": {"a": 3.296, "c": 3.966}, "sites": [["Gd", "1a", 0, 0, 0], ["B", "2d", "1/3", "2/3", 0.5]], "relaxed_in": "r²SCAN", "before_relaxation": {"source": "a measured one from the Crystallography Open Database", "space_group": "P6/mmm", "cell": {"a": 3.315, "c": 3.936}, "sites": [["Gd", "1a", 0, 0, 0], ["B", "2d", "1/3", "2/3", 0.5]]}}, "values": {"formation_energy_eV_per_atom": -0.518, "energy_above_hull_meV_per_atom": 64, "cohesive_energy_eV_per_atom": 5.99, "band_gap_eV": 0.0, "states_at_fermi_level_per_eV_per_atom": 0.42, "unenhanced_sommerfeld_coefficient_mJ_per_K2_per_mol_of_atoms": 0.99, "density_g_per_cm3": 7.96, "volume_Å3_per_atom": 12.44, "magnetic_order": "ferromagnetic", "kind_of_order_is_decided_in_this_method": true, "net_moment_μB_per_formula_unit": 7.4, "dimensions_of_bonding": 3, "is_polar": false, "nearest_neighbours_Å": {"B–B": 1.9, "Gd–B": 2.75}, "neighbours": {"Gd": "12 B at 2.75 Å and 6 Gd at 3.30 Å", "B": "3 B at 1.90 Å and 6 Gd at 2.75 Å"}, "lowest_mixture_of_other_formulas": [{"formula": "Gd2B5", "space_group": "P2_1/c", "share_of_atoms": 0.933, "formation_energy_eV_per_atom": -0.624, "structure_is_from": "the Materials Project"}, {"formula": "Gd", "share_of_atoms": 0.067}], "energy_above_that_mixture_meV_per_atom": 64}, "measured": ["Measured at an unlisted temperature: a = 3.315 Å and c = 3.936 Å (Journal of the Less-Common Metals, 1977; COD 1510702). That crystal was made under high pressure. The relaxed volume is 0.4% smaller.", "Measured: density 7.92 g/cm³ (hexagonal, theoretical density)."], "notes_on_the_results": {"notes": ["The relaxed crystal is itself among the listed phases, one from the Materials Project, and the Materials Project or the COD lists a sample in its space group."]}, "run_times": {"relaxation_and_ground_state": ["r²SCAN single point, 8 runs (spin-polarised): from 5 s (3 atoms, 294 k-points) to 14 s (6 atoms, 1,176 k-points) on 4 vCPUs (AMD EPYC), summing to 74 s.", "r²SCAN single point, 5 runs (spin-polarised): from 8 s (12 atoms, 360 k-points, light settings) to 13 s (12 atoms, 2,000 k-points) on 16 vCPUs (AMD EPYC), summing to 47 s.", "r²SCAN relaxation (3 atoms, 1,210 k-points, spin-polarised, 5 steps): 9 s on 4 vCPUs (AMD EPYC).", "r²SCAN relaxation, 6 runs (spin-polarised): from 7 s (6 atoms, 490 k-points, 6 steps) to 13 s (6 atoms, 4,000 k-points, 5 steps) on 16 vCPUs (AMD EPYC), summing to 64 s.", "r²SCAN single point with band energies (3 atoms, 20×20×20 k-mesh, bands at 414 k-points, spin-polarised): 21 s on 4 vCPUs (AMD EPYC).", "Together these used 37 vCPU-minutes."]}}